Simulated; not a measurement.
{"formula": "ScBO3", "space_group": "R-3c", "property": "refractive index and optical absorption", "method": {"name": "r²SCAN by independent particles, moved to HSE06's gap, without excitons, local fields, phonons or spin–orbit coupling", "program": "dft", "known_error": "In our tests on 54 crystals with direct gaps over 1.2 eV, it missed the refractive index measured below the gap by 3% on average, while Abbe numbers were about a quarter too high, and absorption near the edge was often only half the measured."}, "notes": ["The onsets share the error of HSE06's gap. In our tests on 19 crystals other than halides to which it gave over 6 eV, HSE06 missed the measured gap, mostly an edge of absorption, by 0.65 eV on average, and was usually too narrow.", "Coordinates of k are in the reciprocal axes of the conventional cell.", "The remaining notes are on the crystal's structure and ground state.", "The gap in r²SCAN is typically 20 to 30% too narrow, by our tests."], "values": {"refractive_index_at_long_wavelengths": 1.82, "electronic_permittivity": 3.32, "refractive_index_at_589_nm": 1.84, "refractive_index_at_589_nm_by_polarisation": {"across c": 1.86, "along c": 1.8}, "birefringence_at_long_wavelengths": 0.059, "birefringence_at_589_nm": 0.061, "abbe_number": 52, "onset_of_direct_absorption_at_1_per_μm_eV": 6.33, "onset_above_band_gap_eV": 0.03, "onset_of_direct_absorption_at_10_per_μm_eV": 6.79, "direct_absorption_at_589_nm_per_μm": 0, "efficiency_of_an_ideal_solar_cell_0.5_μm_thick_by_direct_absorption_percent": 0.0}, "measured": ["Measured: refractive index 1.872 (at 589 nm, greatest principal value, handbook value in mineralogists' notation).", "Measured: refractive index 1.872 (calcite type, in the basal plane).", "Measured: refractive index 1.78 (calcite type, along c)."], "structure": {"cell": {"a": 4.763, "c": 15.301}, "sites": [["Sc", "6b", 0, 0, 0], ["B", "6a", 0, 0, 0.25], ["O", "18e", 0.2893, 0, 0.25]], "relaxed_in": "r²SCAN", "starting_structure": "a measured one from the Crystallography Open Database"}, "ground_state": {"method": "r²SCAN", "program": "dft", "energy_above_hull_meV_per_atom": 0, "magnetic_order": "none"}, "notes_on_the_results": {"notes": ["Every transition is moved up by 1.49 eV, which makes the least direct gap 6.30 eV, as in HSE06. That is also its band gap.", "The transition across r²SCAN's least direct gap, at the zone-boundary point k = (0, 0.5, 1), is weak: its Kane energy 2|p|²/m is 0.28 eV, as a mean over polarisations (0.08 across c and 0.67 along c). The first transition at that point whose mean Kane energy is 1 eV or more lies 1.29 eV higher.", "Some polarisation reaches 1 per μm at 6.30 eV, and at 6.51 eV all of them do, a spread of 0.21 eV. By axis, it is first reached at 6.51 eV across c and 6.30 eV along c.", "Up to 13 eV, the mean ε₂, smoothed, has peaks of 4.1 at 7.6 eV, 3.8 at 9.0 eV, 5.3 at 11.1 eV and 3.2 at 12.7 eV."]}, "run_times": {"this_property": ["HSE06 single point with band energies (10 atoms, 4×4×4 k-mesh, bands at 1 k-point): 26 s on 16 vCPUs (Intel Xeon).", "r²SCAN single point with independent-particle optics, 2 runs (10 atoms, 196 k-points): 11 s (1 k-point for the optics, 28 empty bands) and 5.0 min (35 empty bands) on 4 vCPUs (Intel Xeon).", "Together these used 28 vCPU-minutes."]}}